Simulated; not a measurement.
{"film": "Mo5Si3", "face": "Mo₅Si₃(110)", "precursor": "Mo(C6H6)2", "co_reactants": ["SiH2Cl2"], "abbreviations": {"C6H6": "benzene, C6H6"}, "about": "A calculated cycle of thermal atomic layer deposition (ALD), in growth on one face of the film itself, so it says nothing of nucleation on another material. Its values are calculated, and use a measurement only where they say so. The precursor and the process may never have been tried, and volatility wasn't calculated. * marks an adsorbed species, (g) a gas and (s) a solid. Formulas show which atoms are joined, and no multiple bonds.", "caveat": "In rev-vdW-DF2's tests of this slab with Cl, CO and an adatom, a finer k-mesh than the energies' moved an energy of adsorption by up to 0.01 eV (0.7%), a wider cell (where the site was the same) by 0.010 eV (0.5%), and more held layers by 0.11 eV (5.8%), where the percentages are of those energies' mean size.", "series": ["Thermal ALD on Mo₅Si₃(110) with SiH2Cl2, in which the metal's precursor changes", "Thermal ALD on Mo₅Si₃(110) from Mo(C6H6)2, in which the co-reactant changes", "Thermal ALD from Mo(C6H6)2 and SiH2Cl2, in which the film or its face changes"], "conditions": "Mo(C6H6)2 at 10 Pa for 2 s, then SiH2Cl2 at 100 Pa for 10 s, each followed by 5 s in vacuum.", "method": {"slab": "The slab was cut from the crystal at rev-vdW-DF2's lattice (a = 9.661, c = 4.905 Å), and is 6.8 Å thick, with its lowest 39% of atoms held and Si outermost. In rev-vdW-DF2 it had the lowest surface energy of 18 endings of 3 low-index faces that aren't polar, each in its smallest cell, at chemical potentials midway between those of the film's equilibria with its two neighbouring solids.", "dft": "Plane-wave PAW DFT in our DFT code. Each adsorbed fragment and each step was calculated alone on a slab about 11 to 14 Å wide. Learned potentials proposed poses and paths, and rev-vdW-DF2 gave the structures and the adsorbates' harmonic vibrations. r²SCAN+rVV10, optB88-vdW and RPBE are single points on those. optB88-vdW is close kin to rev-vdW-DF2, so their agreement shows little. RPBE has no dispersion, and can leave a molecule unbound on those structures, which acts as a false barrier to its landing, so its kinetics means little for bulky precursors.", "network": "The steps were listed by rule: the loss of each ligand, the scissions of small fragments, chosen transfers of H and of ligands, and the ways to volatile products. A step outside that list may be faster. A metal complex or silane that any of our cycles doses is taken only in the pose in which it lands, even where a step makes it on the face. Some have a form that is lower by 0.2 to about 2 eV, so such a step can be far too slow. A larger ligand breaks down only by the one or two routes that a rough search with the learned potential PET-MAD found easiest, and takes H in one order. That choice matters: for one Ru precursor, adding other cycles' carbon fragments cut the growth 7 to 600 times, and the precursor's own deposition thousands of times.", "rates": "Harmonic transition-state theory, on the adsorbates' own modes less a saddle's lowest, with those under 50 cm⁻¹ raised to that, and ideal gases with their full entropy. There's no tunnelling, and equivalent paths count once. Diffusion and a molecule's landing in its adsorbed state are assumed to have no barrier. An atom joins or leaves a solid, with no barrier, as a bare adatom. On a flat face a lone one usually lies well above the solid, so the last ligand may leave more easily at a real step or island. A metal atom can also do so with one of the face's O, as at a kink, and in a further run with one halogen. Either can give etching, which may or may not be real. Where DFT's layers of a compound film's own elements, or of Al or Zn, gather into islands, atoms also pass straight between those and the solids, which can speed etching as well as growth, though a step's values are a lone adatom's. Other atoms first have to leave theirs.", "simulation": "Our own mean-field rate equations, with 15 sites a nm² and nothing fitted to measurements, ran from the clean face for up to 100 cycles. Residues can go on building up for thousands, so even a growth that isn't marked as still changing may later fall, or stop. By-products never return, one with a metal, Si or B but no C or H leaves no faster than its vapour pressure in that functional allows (where it isn't also a reactant, and the calculated solids and 100 Pa of O2 can make it up; RPBE's is often many powers of ten above the others', and can give false etching), and the face keeps its structure. In a cycle, residues stay on top and block the face, and a solid that their chemical potentials favour is only noted. The precursor was also run by itself, on the steps that all its cycles on this face share, and once more with its metal's carbides, nitrides, oxides and phosphides free to grow and one atomic layer of the film within reach. Any carbon of its own can also become graphite, with no barrier, in a third such run, and in no other. In those three its own O, and its N except on a nitride, are crowded as its other fragments are. No other solid has a surface of its own, so the model can miss the growth of an oxide that ends a real window. The cycles ended sooner only where they repeated exactly, or were very slow to integrate. Any others are marked as still changing if their deposit varied by over 5% plus 0.005 atoms a nm² in the last 30, unless they swing. A swing's mean can depend on the time steps. The metal and each calculated compound of the film's two elements can grow, with no barrier to nucleation or to mixing, though a bare metal atom reaches a compound only through its pure solid, and one atomic layer of the earlier film can react in each cycle, or in the whole of a reactant's run by itself. Many windows rest on that depth. Si or B that nothing takes up stays adsorbed, so its dose limits itself by assumption. Bare foreign adatoms that are under 1e-20 a site name no solid, unless the face also holds islands of them, or bare carbon chains.", "crowding": "A fragment's binding weakens as in DFT's layers of it, or of one with the same two or more atoms other than H, and steeply beyond the densest, which a small cell can make too sharp for a large ligand. Any other, and NH3, is raised by the layer's spreading pressure times its van der Waals footprint, and if it's volatile by at most its binding. Any attraction in DFT's layers is left out, unless single atoms gather into islands. A gas with a calculated vapour pressure counts as volatile above 1e-4 Pa, a sharp switch that can itself start or stop the growth. Only this cycle's own layers lend their curves, so another cycle on this face may crowd the same fragment differently. A molecule that may lie on top of the layer takes almost no room, so one that evaporates slowly can pile up past a layer. A metal complex's saddle is raised as its reactants are, and any other by the mean of its two sides. There are no hydrogen bonds between unlike species, so NH3 and H2O are hindered too much. In 5678 of our rev-vdW-DF2 calculations of a fragment or a saddle in a layer of another, made after this rule was chosen, the mean rise was 0.52 eV, and 0.80 eV by this rule, whose mean error was 0.50 eV (77% of the rises' mean size). 40% of those layers were of O, CO, Cl or F, and 75% on pure metals. A full layer can jam, since a step's products need their whole size in it, which can give a false lack of growth. Growth can be very sensitive to those sizes: making one residue 7% smaller cut one cycle's a hundredfold, and giving fragments that differ only in H their own sizes, in place of one, moved some onsets by over 200 K, in several functionals alike. The model also assumes that H crowds only H, that bare metal atoms crowd only each other, that a co-reactant's own O, N, halogen, Si, B, Al or Zn species crowd only each other (but for O beside a halide or oxide precursor), and that all the rest crowd each other. In DFT's layers those groups do crowd each other. The assumption stands in for a real layer's defects and for reactions on top of it, so the groups' amounts can add up to more than a real face holds. One further run has a single group. Where a layer was calculated in two cells, and its lone fragment binds more strongly in the wider one than in the narrower, that gain is left out, as is any smaller repulsion."}, "checks_against_measurements": ["This model missed our pass mark against published processes (70% of each outcome right, and temperatures within 50 K, better than guessing their median and 75% in order). So did an earlier version, whose cases guided its changes. It ran at its own doses, on flat faces, and is fitted to no case, but wasn't built blind to any. Growth counted, self-limited or not, at any temperature that the paper tried, unless one foreign solid stayed favoured. The figures are rev-vdW-DF2's. Its new cases are too few for a pass. Of 6 processes that grew the metal, it grew it in 3, but all of those are just old cases with one more dose. In 6 that grew an oxide or a nitride, it grew no metal, but nothing else either. For 7 precursors, its temperatures of decomposition were a mean 219 K from the published ones (42% of the absolute temperature; +162 K with its sign), or 120 K (23%; +40 K) if their carbon can become graphite, against 85 K for guessing their median. Many of the published ones are only upper bounds, and one is disputed. On the old cases, which are no test of the changes, it grew the metal in 19 of the 24 that did (RPBE in 4, and rev-vdW-DF2 in 2 if every adsorbate crowds every other), and wrongly in 3 of the 11 that didn't. It was off by 78 K (16%; +58 K) in 18 lowest reported temperatures of growth, against 47 K for guessing, and by 267 K (50%; +255 K) in 8 of decomposition, or 126 K (24%; +37 K) with graphite, against 86 K. Temperatures outside 50 to 650 °C count as those ends, and without graphite 9 of the 15 precursors didn't decompose below 650 °C. Most of the processes that grew the metal burn the ligands of Ru, Rh or Ir, and none confirms the model's growth from a chloride, or of a silicide or an aluminide.", "The model also missed our pass mark on published processes for Co, Cu, Ni, Pt, W and four nitrides, with no silicide or aluminide among them. They were listed beforehand, but the model was then changed after runs on closely related cycles, and a few weren't calculated. In rev-vdW-DF2 it grew the metal in 13 of 15 that did (7 if every adsorbate crowds every other, and 4 in RPBE), though two of those were only a Cu precursor's own decomposition. The count stayed at 13 until more of nitrogen's steps were added, which made it 14, but that came after these results had been seen, so the gain is no test. It grew the metal in just 2 of 12 more that had been set aside as poorer tests. It grew a conducting nitride in 2 of 10 that did, and only from 450 °C. Of 28 that gave an oxide, another nitride or nothing, it wrongly grew the conductor in 11 (4 with that crowding), and nothing in 14. With O₂ or O₃ as the only co-reactant, all 12 processes of Co, Cu, Ni and W really gave oxides, but it gave the metal in 7. It was off by a mean 122 K (23% of the absolute temperature; +89 K with its sign) in 11 lowest reported temperatures of growth, most of all on the nitrides, against 79 K for guessing their median. In 11 temperatures of decomposition, many only bounds and none on Cu or Ni, it was off by 264 K (51%; +264 K), or 135 K (26%; +84 K) with graphite, against 66 K. Those figures count as 650 °C the 2 that didn't grow below that, and the 7 that didn't decompose (1 with graphite).", "Against the tabulated enthalpies of 26 whole reactions of 12 precursors (halides, carbonyls and RuO₄), for each molecule of precursor, the mean absolute error was 1.57 eV (47% of the mean size) in rev-vdW-DF2, 1.59 (47%) in r²SCAN+rVV10, 1.94 (57%) in optB88-vdW and 1.76 (52%) in RPBE. Every one was too far uphill in every method, so the methods' spread doesn't show this error. VASP repeated three of them in all but RPBE, and was a further 0.05 to 0.36 eV uphill (2% to 13% of the error). In rev-vdW-DF2, 93 differences between them of over 0.3 eV (5.1 on average) were 15% off, and 95% had the right sign. So rev-vdW-DF2 missed our pass mark (0.5 eV and 15%). For 3 that burn two precursors' ligands, the mean absolute error was 5.53 eV (8.9% of the mean size) in rev-vdW-DF2, 4.46 (7.1%) in r²SCAN+rVV10, 5.67 (9.1%) in optB88-vdW and 4.88 (7.8%) in RPBE. So rev-vdW-DF2 missed our pass mark (the same).", "Against 15 barriers of small molecules on Ru, Rh, Ir and NiAl, derived from measurements (three are those of functionals that match molecular beams, one of them RPBE), the mean absolute error was 0.41 eV (46% of the mean size) in rev-vdW-DF2, 0.50 (55%) in r²SCAN+rVV10, 0.35 (39%) in optB88-vdW and 0.16 (18%) in RPBE. On average rev-vdW-DF2 put the 7 from the gas 0.56 eV (77%) too low, the 5 splittings on the surface 0.29 eV (31%) too low and the 3 recombinations 0.28 eV (22%) too high. In rev-vdW-DF2, 29 differences between them of over 0.2 eV (0.87 on average) were 58% off, and 86% had the right sign. So rev-vdW-DF2 missed our pass mark (0.2 eV and 25%, with differences under 50% off and 85% right in sign). RPBE met it. Trends between faces are barely tested. No measured case had a halogen, a precursor or a large ligand, or was on Mo or a silicide.", "Against 9 binding energies of H, O and small molecules on Ru, Rh and Ir, derived from measurements, the mean absolute error was 0.33 eV (29% of the mean size) in rev-vdW-DF2, 0.49 (43%) in r²SCAN+rVV10, 0.33 (29%) in optB88-vdW and 0.29 (25%) in RPBE. In rev-vdW-DF2, all of them were too strong. RPBE's error is mostly that of NH₃ and two alkanes, which it binds too weakly or not at all. In rev-vdW-DF2, 7 differences between them of over 0.2 eV (0.61 on average) were 25% off, and 100% had the right sign. So rev-vdW-DF2 missed our pass mark (0.2 eV and 25%, with differences under 50% off and 85% right in sign). Trends between faces are barely tested. No measured case had a halogen, a precursor or a large ligand, or was on Mo or a compound."], "this_network": {"fragments": 62, "steps": {"with a saddle": 73, "with no saddle on their lowest proposed path": 1, "with an estimated top": 3, "dropped, since a fragment of theirs falls apart by itself": 1}, "layers": 13}, "how_steps_are_given": "Each functional's list is the reaction energy and the barrier (electronic, in eV), and log10 of the rate constant per second at 200, 300 and 400 °C. All are for the bare face, and count from reactants that lie apart, so crowding changes them. A rate is the constant times each reactant's coverage, and a landing's is for one site at its dose's pressure. The bonds and the prefactor are rev-vdW-DF2's, and the prefactor goes with the electronic barrier at 300 °C. The lists of fastest steps rank only scissions, chosen transfers and desorption, and not additions or most other reverse steps, which may be faster.", "cycle": {"simulation": "rev-vdW-DF2's at 475 °C", "outcome": "self-limited growth, off the film's composition, with solid SiC favoured", "its last cycle's balance for each Mo atom, to two figures, without traces but with side reactions, which an endless supply of gas can make huge": "Mo(C6H6)2(g) + 820000 SiH2Cl2(g) → MoSi2(s) + 1.8 C6H6(g) + 1.7 SiHCl3(g) + 820000 SiCl2(g) + 0.64 C2H4(g) + 2.8 SiH3Cl(g) + 0.05 C2H2(g) + 820000 H2(g) + 5.1 HCl(g)", "route": "One closed route along that cycle's net flows, for one unit of MoSi2. Others run beside it, so its net reaction needn't be the balance.", "net": {"reaction": "Mo(C6H6)2(g) + 3 SiH2Cl2(g) → MoSi2(s) + 2 C6H6(g) + SiCl2(g) + H2(g) + 4 HCl(g)", "electronic energy, and free energy at 200, 300 and 400 °C with each gas at 1 bar, in eV": {"rev-vdW-DF2": [1.29, -1.34, -1.85, -2.37], "r²SCAN+rVV10": [1.78, -0.84, -1.36, -1.87], "optB88-vdW": [1.73, -0.89, -1.4, -1.92], "RPBE": [0.96, -1.66, -2.18, -2.69]}, "agreement": "The functionals agree on the sign at 300 °C, where they differ by up to 0.82 eV, or 48% of its mean size.", "by_other_methods": {"about": "Enthalpy at 298 K, partly from measurement. The gases and the solid's free atoms are in each method, in Gaussians, with rev-vdW-DF2's vibrations. The atoms condense by their elements' measured enthalpies of sublimation (CRC Handbook, 2000), and a compound forms from its elements in rev-vdW-DF2. It has no spin–orbit coupling, whose lowering of a heavy atom would put deposition further downhill. No rate or simulation uses it. Against the tabulated enthalpies of 12 reductions of gaseous halides and oxides by H₂, the mean absolute error was 0.46 eV (20% of the mean size) in ωB97M-V, 0.55 (23%) in ωB97M(2) and 0.35 (15%) in CCSD(T). So ωB97M-V missed our pass mark (0.5 eV and 15%). On the 26 reactions by which the slabs' methods were checked, the mean absolute error was 0.72 eV (21% of the mean size) in ωB97M-V, 0.85 (25%) in ωB97M(2) and 0.32 (9.4%) in CCSD(T). On the 3 that burn ligands, the mean absolute error was 1.68 eV (2.7% of the mean size) in ωB97M-V, 1.68 (2.7%) in ωB97M(2) and 0.32 (2.1%) in CCSD(T) (on the 1 that gave a value). No scored case had Rh or Ir.", "enthalpy_at_25_°C_eV": {"CCSD(T)": 1.06, "ωB97M-V": 0.78, "ωB97M(2)": 1.59}}}, "doses": [{"dose": "Mo(C6H6)2", "sum": "Mo(C6H6)2(g) → Mo(C6H6)* + cyclo[CCCHCHCHCH]* + H2(g)", "steps": [{"step": "Mo(C6H6)2(g) → Mo(C6H6)2*", "rev-vdW-DF2": [-1.07, 0.0, 3.7, 3.7, 3.6], "r²SCAN+rVV10": [-1.21, 0.0, 3.7, 3.7, 3.6], "optB88-vdW": [-1.2, 0.0, 3.7, 3.7, 3.6], "RPBE": [-0.16, 0.0, 1.2, 1.1, 1.2]}, {"step": "Mo(C6H6)2* → Mo(cyclo[CCHCHCHCHCH])(C6H6)* + H*", "rev-vdW-DF2": [-1.98, 0.72, 6.5, 7.6, 8.3], "r²SCAN+rVV10": [-2.07, 0.8, 5.7, 6.8, 7.7], "optB88-vdW": [-1.93, 0.85, 5.1, 6.4, 7.3], "RPBE": [-1.09, 1.42, -0.9, 1.4, 3.1], "bonds_at_the_saddle": "C–H 1.62 Å", "log10_prefactor": 13.9}, {"step": "Mo(cyclo[CCHCHCHCHCH])(C6H6)* → Mo(C6H6)* + cyclo[CCHCHCHCHCH]*", "rev-vdW-DF2": [-0.61, 0.69, 5.5, 6.7, 7.6], "r²SCAN+rVV10": [-0.64, 0.78, 4.6, 6.0, 7.0], "optB88-vdW": [-0.58, 0.74, 4.9, 6.3, 7.2], "RPBE": [-0.71, 0.98, 2.4, 4.2, 5.4], "bonds_at_the_saddle": "Mo–C 2.70 Å", "log10_prefactor": 12.8}, {"step": "cyclo[CCHCHCHCHCH]* → cyclo[CCCHCHCHCH]* + H*", "rev-vdW-DF2": [-0.53, 0.77, 5.6, 6.8, 7.7], "r²SCAN+rVV10": [-0.67, 0.8, 5.3, 6.6, 7.5], "optB88-vdW": [-0.5, 0.88, 4.5, 5.9, 6.9], "RPBE": [-0.46, 1.06, 2.6, 4.3, 5.5], "bonds_at_the_saddle": "C–H 1.56 Å", "log10_prefactor": 13.6}, {"step": "2 H* → H2*", "note": "Its top is the highest of several saddles.", "rev-vdW-DF2": [1.01, 1.18, 2.1, 4.3, 6.0], "r²SCAN+rVV10": [1.17, 1.29, 0.9, 3.4, 5.2], "optB88-vdW": [0.96, 1.14, 2.5, 4.7, 6.3], "RPBE": [0.86, 1.11, 2.8, 5.0, 6.5], "bonds_at_the_saddle": "H–H 0.76 Å", "log10_prefactor": 14.8}, {"step": "H2* → H2(g)", "rev-vdW-DF2": [0.06, 0.06, 11.4, 11.4, 11.3], "r²SCAN+rVV10": [0.05, 0.05, 11.5, 11.4, 11.4], "optB88-vdW": [0.07, 0.07, 11.3, 11.2, 11.2], "RPBE": [-0.01, 0.0, 12.2, 12.0, 11.8], "log10_prefactor": 11.9}]}, {"dose": "SiH2Cl2", "sum": "Mo(C6H6)* + cyclo[CCCHCHCHCH]* + 3 SiH2Cl2(g) → MoSi2(s) + 2 C6H6(g) + SiCl2(g) + 4 HCl(g)", "steps": [{"step": "Mo(C6H6)* → Mo* + C6H6*", "note": "Its top isn't a converged saddle, but is held where a learned potential's was.", "rev-vdW-DF2": [2.45, 2.54, -13.1, -8.5, -5.4], "r²SCAN+rVV10": [2.55, 2.65, -14.1, -9.4, -6.1], "optB88-vdW": [2.47, 2.47, -13.2, -8.7, -5.5], "RPBE": [2.66, 2.66, -15.3, -10.4, -6.9], "log10_prefactor": 13.8}, {"step": "SiH2Cl2(g) → SiH2Cl2*", "times": "3", "rev-vdW-DF2": [-1.37, 0.0, 4.9, 4.9, 4.8], "r²SCAN+rVV10": [-1.5, 0.0, 4.9, 4.9, 4.8], "optB88-vdW": [-1.27, 0.0, 4.9, 4.9, 4.8], "RPBE": [-0.47, 0.0, 4.9, 4.9, 4.7]}, {"step": "SiH2Cl2* → SiHCl2* + H*", "times": "3", "rev-vdW-DF2": [-0.76, 0.0, 12.4, 12.4, 12.4], "r²SCAN+rVV10": [-0.76, 0.01, 12.4, 12.4, 12.4], "optB88-vdW": [-0.81, 0.0, 12.4, 12.4, 12.4], "RPBE": [-0.77, 0.0, 12.5, 12.4, 12.4], "bonds_at_the_saddle": "Si–H 1.81 Å", "log10_prefactor": 12.4}, {"step": "SiHCl2* → SiHCl* + Cl*", "times": "2", "rev-vdW-DF2": [-0.21, 0.85, 3.8, 5.4, 6.5], "r²SCAN+rVV10": [-0.18, 0.96, 2.7, 4.4, 5.7], "optB88-vdW": [-0.24, 0.84, 3.9, 5.5, 6.6], "RPBE": [-0.08, 0.82, 4.1, 5.6, 6.7], "bonds_at_the_saddle": "Si–Cl 2.31 Å", "log10_prefactor": 12.9}, {"step": "SiHCl2* → SiCl2* + H*", "rev-vdW-DF2": [-0.11, 0.73, 5.9, 7.2, 8.2], "r²SCAN+rVV10": [-0.1, 0.77, 5.5, 6.9, 7.8], "optB88-vdW": [-0.11, 0.72, 6.0, 7.3, 8.2], "RPBE": [-0.09, 0.75, 5.7, 7.0, 8.0], "bonds_at_the_saddle": "Si–H 2.79 Å", "log10_prefactor": 13.7}, {"step": "SiCl2* → SiCl2(g)", "rev-vdW-DF2": [2.56, 2.56, -9.5, -5.0, -1.8], "r²SCAN+rVV10": [2.89, 2.89, -12.9, -7.8, -4.2], "optB88-vdW": [2.55, 2.55, -9.4, -4.9, -1.7], "RPBE": [1.82, 1.82, -1.6, 1.6, 3.8], "log10_prefactor": 17.6}, {"step": "SiHCl* → SiCl* + H*", "times": "2", "rev-vdW-DF2": [-0.23, 0.56, 6.9, 7.9, 8.6], "r²SCAN+rVV10": [-0.28, 0.44, 8.2, 9.0, 9.5], "optB88-vdW": [-0.17, 0.64, 6.1, 7.2, 8.0], "RPBE": [-0.23, 0.4, 8.6, 9.3, 9.8], "bonds_at_the_saddle": "Si–H 1.86 Å", "log10_prefactor": 12.8}, {"step": "cyclo[CCCHCHCHCH]* + H* → cyclo[CCHCHCHCHCH]*", "rev-vdW-DF2": [0.53, 1.3, -0.6, 1.8, 3.5], "r²SCAN+rVV10": [0.67, 1.48, -2.4, 0.3, 2.2], "optB88-vdW": [0.5, 1.38, -1.3, 1.2, 3.0], "RPBE": [0.46, 1.52, -2.9, -0.1, 1.9], "bonds_at_the_saddle": "C–H 1.56 Å", "log10_prefactor": 13.3}, {"step": "cyclo[CCHCHCHCHCH]* + H* → C6H6*", "rev-vdW-DF2": [0.29, 0.98, 2.6, 4.4, 5.7], "r²SCAN+rVV10": [0.28, 1.05, 1.9, 3.8, 5.1], "optB88-vdW": [0.43, 1.05, 1.9, 3.8, 5.1], "RPBE": [0.61, 1.09, 1.5, 3.4, 4.9], "bonds_at_the_saddle": "C–H 1.64 Å", "log10_prefactor": 13.0}, {"step": "C6H6* → C6H6(g)", "times": "2", "rev-vdW-DF2": [0.53, 0.53, 11.9, 12.8, 13.1], "r²SCAN+rVV10": [0.62, 0.62, 10.9, 12.0, 12.8], "optB88-vdW": [0.42, 0.42, 13.0, 13.1, 13.1], "RPBE": [-0.87, 0.0, 13.0, 13.1, 13.1], "log10_prefactor": 17.5}, {"step": "SiCl* → Cl* + Si*", "times": "2", "rev-vdW-DF2": [-0.14, 0.93, 2.8, 4.6, 5.8], "r²SCAN+rVV10": [-0.13, 1.09, 1.2, 3.2, 4.6], "optB88-vdW": [-0.09, 0.94, 2.7, 4.5, 5.7], "RPBE": [0.01, 0.93, 2.9, 4.6, 5.8], "bonds_at_the_saddle": "Si–Cl 2.17 Å", "log10_prefactor": 12.8}, {"step": "Cl* + H* → HCl*", "times": "4", "rev-vdW-DF2": [1.91, 1.99, -6.9, -3.3, -0.7], "r²SCAN+rVV10": [2.05, 2.12, -8.4, -4.5, -1.8], "optB88-vdW": [1.91, 2.0, -7.1, -3.5, -0.9], "RPBE": [1.59, 1.82, -5.1, -1.8, 0.5], "bonds_at_the_saddle": "Cl–H 1.41 Å", "log10_prefactor": 14.2}, {"step": "HCl* → HCl(g)", "times": "4", "rev-vdW-DF2": [0.24, 0.24, 11.7, 12.0, 12.2], "r²SCAN+rVV10": [0.24, 0.24, 11.7, 12.0, 12.2], "optB88-vdW": [0.28, 0.28, 11.3, 11.7, 11.9], "RPBE": [-0.02, 0.0, 13.0, 13.1, 13.1], "log10_prefactor": 14.1}, {"step": "Mo* → Mo(s)", "reaction_energy_eV": {"rev-vdW-DF2": -1.62, "r²SCAN+rVV10": -1.6, "optB88-vdW": -1.6, "RPBE": -1.41}}, {"step": "1/2 Mo(s) + Si* → 1/2 MoSi2(s)", "times": "2", "reaction_energy_eV": {"rev-vdW-DF2": -0.9, "r²SCAN+rVV10": -0.98, "optB88-vdW": -0.83, "RPBE": -0.88}}]}]}, "competing_reactions": {"fastest_steps_of_each_reactant_and_ligand": {"Mo(C6H6)2*": [{"step": "Mo(C6H6)2* → Mo(C6H6)2(g)", "rev-vdW-DF2": [1.07, 1.07, 5.8, 7.6, 8.8], "r²SCAN+rVV10": [1.21, 1.21, 4.3, 6.3, 7.7], "optB88-vdW": [1.2, 1.2, 4.4, 6.4, 7.8], "RPBE": [0.16, 0.16, 13.0, 13.1, 13.1], "log10_prefactor": 17.0}, {"step": "Mo(C6H6)2* → Mo(cyclo[CCHCHCHCHCH])(C6H6)* + H*", "values": "as above"}, {"step": "Mo(C6H6)2* → Mo(C6H6)* + C6H6*", "note": "Its top isn't a converged saddle, but is held where a learned potential's was.", "rev-vdW-DF2": [-2.3, -9.4, -5.4, -2.6], "r²SCAN+rVV10": [-2.44, 2.39, -10.9, -6.6, -3.6], "optB88-vdW": [-2.07, 2.28, -9.7, -5.6, -2.8], "RPBE": [-1.19, 2.82, -15.5, -10.4, -6.9], "log10_prefactor": 14.4}], "SiH2Cl2*": [{"step": "SiH2Cl2* → SiHCl2* + H*", "values": "as above"}, {"step": "SiH2Cl2* → SiH2Cl2(g)", "rev-vdW-DF2": [1.37, 1.37, 2.3, 4.8, 6.5], "r²SCAN+rVV10": [1.5, 1.5, 1.0, 3.7, 5.6], "optB88-vdW": [1.27, 1.27, 3.4, 5.7, 7.2], "RPBE": [0.47, 0.47, 12.0, 12.8, 13.1], "log10_prefactor": 16.9}, {"step": "SiH2Cl2* → SiH2Cl* + Cl*", "rev-vdW-DF2": [-0.91, 1.06, 1.5, 3.4, 4.8], "r²SCAN+rVV10": [-0.88, 1.18, 0.2, 2.4, 3.9], "optB88-vdW": [-0.99, 1.09, 1.1, 3.1, 4.6], "RPBE": [-0.8, 1.19, 0.1, 2.3, 3.8], "bonds_at_the_saddle": "Cl–Si 2.88 Å", "log10_prefactor": 12.8}], "C6H6*": [{"step": "C6H6* → C6H6(g)", "values": "as above"}, {"step": "C6H6* → cyclo[CCHCHCHCHCH]* + H*", "rev-vdW-DF2": [-0.29, 0.69, 7.8, 9.0, 9.8], "r²SCAN+rVV10": [-0.28, 0.77, 6.9, 8.2, 9.2], "optB88-vdW": [-0.43, 0.61, 8.6, 9.6, 10.4], "RPBE": [-0.61, 0.48, 10.0, 10.8, 11.4], "bonds_at_the_saddle": "C–H 1.64 Å", "log10_prefactor": 15.0}]}, "the_precursor_alone": {"about": "One dose and purge of the precursor on the clean face at 400 °C, in rev-vdW-DF2's simulation.", "gases_given_off_less_taken_up_per_nm2": {"H2(g)": 2.1, "Mo(C6H6)2(g)": -1.7}, "left_on_each_nm2": {"cyclo[CCCHCHCHCH]*": 1.7, "Mo(C6H6)*": 0.89, "Mo(cyclo[CCHCHCHCHCH])*": 0.82}, "one_of_its_routes": "Mo(C6H6)2(g) → Mo(C6H6)* + cyclo[CCCHCHCHCH]* + H2(g)", "steps": [{"step": "Mo(C6H6)2(g) → Mo(C6H6)2*", "values": "as above"}, {"step": "Mo(C6H6)2* → Mo(cyclo[CCHCHCHCHCH])(C6H6)* + H*", "values": "as above"}, {"step": "Mo(cyclo[CCHCHCHCHCH])(C6H6)* → Mo(C6H6)* + cyclo[CCHCHCHCHCH]*", "values": "as above"}, {"step": "cyclo[CCHCHCHCHCH]* → cyclo[CCCHCHCHCH]* + H*", "values": "as above"}, {"step": "2 H* → H2*", "values": "as above"}, {"step": "H2* → H2(g)", "values": "as above"}]}, "by_thermodynamics": {"about": "Each reactant's most favourable overall reaction by itself or with the film, whatever its rate, among the calculated solids and this network's gases, by rev-vdW-DF2's free energy at 300 °C.", "Mo(C6H6)2": {"reaction": "22/7 Mo5Si3(s) + Mo(C6H6)2(g) → 33/7 MoSi2(s) + 12 MoC(s) + 6 H2(g)", "electronic energy, and free energy at 200, 300 and 400 °C with each gas at 1 bar, in eV": {"rev-vdW-DF2": [-4.18, -7.85, -8.28, -8.75], "r²SCAN+rVV10": [-3.21, -6.88, -7.31, -7.78], "optB88-vdW": [-3.65, -7.32, -7.76, -8.23], "RPBE": [0.17, -3.5, -3.94, -4.4]}, "agreement": "The functionals agree on the sign at 300 °C, where they differ by up to 4.34 eV, or 64% of its mean size."}, "SiH2Cl2": {"reaction": "1/14 Mo5Si3(s) + SiH2Cl2(g) → 5/14 MoSi2(s) + 1/2 SiCl4(g) + H2(g)", "electronic energy, and free energy at 200, 300 and 400 °C with each gas at 1 bar, in eV": {"rev-vdW-DF2": [-0.37, -0.54, -0.57, -0.6], "r²SCAN+rVV10": [-0.38, -0.55, -0.58, -0.61], "optB88-vdW": [-0.26, -0.43, -0.46, -0.49], "RPBE": [-0.23, -0.4, -0.43, -0.46]}, "agreement": "The functionals agree on the sign at 300 °C, where they differ by up to 0.15 eV, or 29% of its mean size."}}, "decomposition_in_the_gas": {"method": "Single points in Gaussian bases in our DFT code, on PBE0-D3(BJ) structures, for the single steps that a search with the learned potential OrbMol-v2 found likeliest. Saddles have transition-state theory's rates, and bonds that break without one a ceiling, from rejoining at every collision. The rates are for 10 Pa of the vapour in 100 Pa of N2, and are forward ones alone, so less is lost where the products rejoin. Surfaces, chains and routes of several steps aren't counted, and can be far faster. Against 5 measured rates of silanes' and aluminium alkyls' eliminations at high pressure, the rates were off by a mean factor of 18.1 in ωB97M-V, 19.8 in PBE0-D3(BJ) and 86.0 in r²SCAN-D4. As free-energy barriers, in ωB97M-V, 8 differences between them of over 0.2 eV (0.68 on average) were 29% off, and 100% had the right sign. So ωB97M-V missed our pass mark (tenfold, with differences under 50% off and 85% right in sign). No transition metal's rate was checked, nor the slowing at low pressure. These rates aren't in the simulation.", "Mo(C6H6)2": {"fastest_at_400_°C": "Mo(C6H6)2 → Mo(C6H6) + C6H6", "doubts": ["Some of these results are doubtful; see the notes after them."], "log10 of a ceiling on the calculated channels' forward rate per second at 200, 300 and 400 °C": {"ωB97M-V": [-17.1, -10.8, -6.5], "PBE0-D3(BJ)": [-18.5, -12.0, -7.5], "r²SCAN-D4": [-19.0, -12.4, -7.8], "ωB97M(2)": [-22.4, -15.2, -10.2], "CCSD(T)": [-21.3, -14.3, -9.4]}, "notes_on_the_results": {"doubts": ["ωB97M-V's energy of Mo(C6H6)2 → Mo(C6H6) + C6H6 is 38 kJ/mol below CCSD(T)'s 370 (both electronic), so the main value is unsure."]}}, "SiH2Cl2": {"fastest_at_400_°C": "SiH2Cl2 → SiHCl + HCl", "log10 of the calculated channels' forward rate per second at 200, 300 and 400 °C": {"ωB97M-V": [-18.9, -13.3, -9.4], "PBE0-D3(BJ)": [-17.4, -12.1, -8.4], "r²SCAN-D4": [-18.2, -12.7, -8.9], "ωB97M(2)": [-19.7, -14.0, -10.0], "CCSD(T)": [-19.3, -13.6, -9.7]}}}}, "simulated_growth": {"about": "Simulated every 25 °C. Growth is the metal's atoms a nm² in the last cycle, and counts from 0.15. It's unlimited, as in chemical vapour deposition, if it's over 30 or if a dose of the precursor by itself still deposits over a quarter as much after 200 to 1,900 s of it, on the shared steps, which lack any traps or routes that this cycle's add. That deposit may then still be changing, by tenfold or more. What one reactant deposits otherwise is named at about that share, and etching is a net loss of the metal. Such rates assume an endless supply of gas. Self-limited growth needn't be saturated, since the cycle may clear the residues that stop a reactant by itself. A window is where growth is self-limited, the metal's share of the deposit is within 9 at.% of the film's, the precursor doesn't go on depositing with its residues, and no foreign solid is named. One is named only if it's favoured at the end of every dose (in unlimited growth, of the precursor's), among the elements and the incomplete set of compounds, nearly all binary, that were calculated. The face also has to hold over one atom a nm² of each of its foreign elements, even if only in whole ligands, so a solid may be favoured within a window too. Of several, the one that gains most for each of its atoms is named, though another may be more stable. All four functionals put every checked deposition from a halide, a carbonyl or RuO4 too far uphill, by about half of its enthalpy's mean size, so a lack of growth, or etching, may be false even where they agree.", "doubt": "The precursor's carbon has no sink in the model's main runs, so any that stays shuts the face, and limits the growth by assumption. A lack of deposition by the precursor alone, or a window's upper end, is therefore no sign that it's stable. In the other limit, if its carbon can also become graphite with no barrier, which may be too easy, the precursor alone first goes on depositing at 500 °C in rev-vdW-DF2. Only bare C atoms and chains become graphite, so any other fragments can jam the face, and delay that by over 100 K. ", "rev-vdW-DF2": {"outcomes": {"50 to 125 °C": "no growth of Mo5Si3", "150 °C": "no growth of Mo5Si3, with solid MoC favoured", "175 to 275 °C": "no growth of Mo5Si3, with solid SiC favoured", "300 to 350 °C": "no growth of Mo5Si3", "375 to 450 °C": "no growth of Mo5Si3, with solid SiC favoured", "475 to 525 °C": "self-limited growth, off the film's composition, with solid SiC favoured", "550 to 650 °C": "self-limited growth, off the film's composition"}, "°C": [100, 150, 200, 250, 300, 350, 400], "Mo in a cycle": [0, 0, 0, 0, 0, 0, 0.0069], "Si in a cycle": [0, 0.024, 0, 0, 0, 0, 0.014], "Mo from the precursor alone, with no sink for its carbon": [0, 0, 0, 0, 0, 0, 0], "Mo from the precursor alone, if its residues can form solids, and its carbon graphite, with no barrier": [0, 0, 0, 0, 0, 0, 0], "C left in broken ligands by its first dose": [10, 10, 10, 10, 11, 12, 15], "at_400_°C_where_the_cycles_give_no_growth": {"left_on_each_nm2": {"Si*": 10, "Mo(C6H6)*": 1.9, "Mo(cyclo[CCHCHCHCHCH])*": 0.98}, "most_limiting_step": "Mo(cyclo[CCHCHCHCHCH])* → Mo* + cyclo[CCHCHCHCHCH]*, in the dose and purge of Mo(C6H6)2. Its barrier on the bare face is 2.29 eV. Made ten times faster both ways, it raises the growth a few cycles later from 0.0069 to 0.043, the most of 24 tried that pile up no residue. Over the last 20 of 200 more cycles the mean growth is 0.043 with that haste, and 0.0069 without. It makes a bare adatom, which real growth may not need."}}, "r²SCAN+rVV10": {"outcomes": {"50 to 150 °C": "no growth of Mo5Si3", "175 °C": "no growth of Mo5Si3, with solid MoC favoured", "200 to 500 °C": "no growth of Mo5Si3, with solid SiC favoured", "525 to 650 °C": "self-limited growth, off the film's composition, with solid SiC favoured"}, "°C": [100, 150, 200, 250, 300, 350, 400], "Mo in a cycle": [0, 0, 0, 0, 0, 0, 0], "Si in a cycle": [0, 0, 0, 0, 0, 0, 0], "Mo from the precursor alone, with no sink for its carbon": [0, 0, 0, 0, 0, 0, 0], "Mo from the precursor alone, if its residues can form solids, and its carbon graphite, with no barrier": [0, 0, 0, 0, 0, 0, 0], "C left in broken ligands by its first dose": [10, 10, 10, 10, 10, 11, 13], "at_400_°C_where_the_cycles_give_no_growth": {"left_on_each_nm2": {"Si*": 12, "Mo(C6H6)*": 1.6, "cyclo[CCCHCHCHCH]*": 1.2, "Mo(cyclo[CCHCHCHCHCH])*": 0.44}, "most_limiting_step": "Mo(C6H6)* → Mo* + C6H6*, in the dose and purge of SiH2Cl2. Its barrier on the bare face is 2.65 eV. Made ten times faster both ways, it raises the growth a few cycles later from 0.0003 to 0.0027, the most of 27 tried that pile up no residue. Over the last 20 of 200 more cycles the mean growth is 0.003 with that haste, and 0.00036 without. It makes a bare adatom, which real growth may not need."}}, "optB88-vdW": {"outcomes": {"50 to 150 °C": "no growth of Mo5Si3", "175 to 400 °C": "no growth of Mo5Si3, with solid SiC favoured", "425 to 525 °C": "self-limited growth, off the film's composition, with solid SiC favoured", "550 to 650 °C": "self-limited growth, off the film's composition"}, "°C": [100, 150, 200, 250, 300, 350, 400], "Mo in a cycle": [0, 0, 0, 0, 0, 0.005, 0.12], "Si in a cycle": [0, 0.005, 0, 0, 0, 0.01, 0.23], "Mo from the precursor alone, with no sink for its carbon": [0, 0, 0, 0, 0, 0, 0.027], "Mo from the precursor alone, if its residues can form solids, and its carbon graphite, with no barrier": [0, 0, 0, 0, 0, 0, 0.027], "C left in broken ligands by its first dose": [10, 10, 10, 10, 11, 12, 13], "at_400_°C_where_the_cycles_give_no_growth": {"left_on_each_nm2": {"Si*": 5.5, "Mo(C6H6)*": 1.7, "cyclo[CCCHCHCHCH]*": 0.7, "Mo(cyclo[CCHCHCHCHCH])*": 0.48}, "most_limiting_step": "Mo(cyclo[CCHCHCHCHCH])* → Mo* + cyclo[CCHCHCHCHCH]*, in the dose and purge of Mo(C6H6)2. Its barrier on the bare face is 2.06 eV. Made ten times faster both ways, it raises the growth a few cycles later from 0.12 to 0.39, the most of 19 tried that pile up no residue. Over the last 20 of 200 more cycles the mean growth is 0.37 with that haste, and 0.12 without. It makes a bare adatom, which real growth may not need."}}, "RPBE": {"outcomes": {"50 to 650 °C": "no growth of Mo5Si3"}, "°C": [100, 150, 200, 250, 300, 350, 400], "Mo in a cycle": [0, 0, 0, 0, 0, 0, 0], "Si in a cycle": [0, 0, 0.0068, 0.041, 0, 0, 0], "Mo from the precursor alone, with no sink for its carbon": [0, 0, 0, 0, 0, 0, 0], "Mo from the precursor alone, if its residues can form solids, and its carbon graphite, with no barrier": [0, 0, 0, 0, 0, 0, 0], "still_changing_in_the_last_cycle": "275 °C", "C left in broken ligands by its first dose": [0, 0, 0, 0, 0, 0, 0], "at_400_°C_where_the_cycles_give_no_growth": {"left_on_each_nm2": {"Si*": 6.1}, "most_limiting_step": "None was confirmed. Making Mo(cyclo[CCHCHCHCHCH])* → Mo* + cyclo[CCHCHCHCHCH]* ten times faster both ways raises the growth a few cycles later from 3.9e-08 to 1e-07, the most of 24 tried that pile up no residue, but that gain fades. Over the last 20 of 200 more cycles the mean growth is 3.9e-08 with that haste, and 3.9e-08 without. No other step was followed so long."}}, "rev-vdW-DF2, if every adsorbate crowds every other": {"50 to 375 °C": "no growth of Mo5Si3", "400 °C": "no growth of Mo5Si3, with solid MoC favoured", "425 to 450 °C": "no growth of Mo5Si3", "475 to 650 °C": "self-limited growth, off the film's composition"}, "rev-vdW-DF2, if a metal atom can join or leave the film with one halogen, as at a kink": {"50 to 125 °C": "no growth of Mo5Si3", "150 °C": "no growth of Mo5Si3, with solid MoC favoured", "175 to 275 °C": "no growth of Mo5Si3, with solid SiC favoured", "300 to 350 °C": "no growth of Mo5Si3", "375 to 450 °C": "no growth of Mo5Si3, with solid SiC favoured", "475 to 525 °C": "self-limited growth, off the film's composition, with solid SiC favoured", "550 to 650 °C": "self-limited growth, off the film's composition"}}, "one_simulated_cycle": {"about": "Cycle 17 of rev-vdW-DF2's simulation at 475 °C, on each nm². Only the largest amounts are given.", "doses": [{"dose": "Mo(C6H6)2", "gases_given_off_less_taken_up": {"H2(g)": 0.81, "Mo(C6H6)2(g)": -0.47, "C6H6(g)": 0.017}, "left_after_its_purge": {"Si*": 11, "Mo(cyclo[CCHCHCHCHCH])*": 1.8, "cyclo[CCCHCHCHCH]*": 0.97, "Mo(C6H6)*": 0.42}, "change_in_solids": {"MoSi2(s)": 0.24}}, {"dose": "SiH2Cl2", "gases_given_off_less_taken_up": {"SiH2Cl2(g)": -380000, "SiCl2(g)": 380000, "H2(g)": 380000, "HCl(g)": 2.4, "SiH3Cl(g)": 1.3, "C6H6(g)": 0.81, "SiHCl3(g)": 0.79}, "left_after_its_purge": {"Si*": 11, "Mo(cyclo[CCHCHCHCHCH])*": 1.5, "Mo(C6H6)*": 0.44, "cyclo[CCCHCHCHCH]*": 0.27}, "change_in_solids": {"MoSi2(s)": 0.22}}]}, "simulated_window_up_to_400_°C": {"rev-vdW-DF2": "none", "r²SCAN+rVV10": "none", "optB88-vdW": "none", "RPBE": "none", "agreement": "No functional has one.", "rev-vdW-DF2, if every adsorbate crowds every other": "none", "rev-vdW-DF2, if a metal atom can join or leave the film with one halogen, as at a kink": "none"}}